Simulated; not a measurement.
{"formula": "YMgB5O10", "space_group": "P2_1/c", "property": "effective masses", "method": {"name": "r²SCAN without spin–orbit coupling or phonons, as the bare bands' conductivity masses, averaged over each edge's carriers at 300 K", "program": "The DFT code and BoltzTraP2 26.3.1", "known_error": "We have no test on bands as narrow as its holes', whose masses depend strongly on the functional, and whose real carriers often hop as small polarons, while in our tests the electrons' masses of 12 semiconductors were 8% off HSE06's."}, "notes": ["A carrier's mass is the harmonic mean over directions.", "The distance to the next band is the least at one k-point, among the states within 0.1 eV of the edge.", "Coordinates of k are in the reciprocal axes of the conventional cell.", "The remaining notes are on the crystal's structure and ground state.", "The gap in r²SCAN is typically 20 to 30% too narrow, by our tests."], "structure": {"cell": {"a": 8.545, "b": 7.576, "c": 12.268, "beta": 130.49}, "sites": [["Y", "4e", 0.0537, 0.1885, 0.2397], ["Mg", "4e", 0.4726, 0.5914, 0.8719], ["B", "4e", 0.0876, 0.6732, 0.6048], ["B", "4e", 0.1537, 0.5994, 0.9948], ["B", "4e", 0.2775, 0.0316, 0.0546], ["B", "4e", 0.3421, 0.5762, 0.258], ["B", "4e", 0.4768, 0.1889, 0.9113], ["O", "4e", 0.0253, 0.7285, 0.9796], ["O", "4e", 0.0929, 0.1072, 0.9174], ["O", "4e", 0.1165, 0.5494, 0.8748], ["O", "4e", 0.1959, 0.7097, 0.231], ["O", "4e", 0.234, 0.5282, 0.6481], ["O", "4e", 0.3128, 0.0893, 0.8033], ["O", "4e", 0.3128, 0.5337, 0.127], ["O", "4e", 0.3271, 0.6269, 0.5086], ["O", "4e", 0.4223, 0.1499, 0.4269], ["O", "4e", 0.4524, 0.1506, 0.1341]], "relaxed_in": "r²SCAN", "starting_structure": "a calculated one from the Open Quantum Materials Database"}, "values": {"electron_mass_mₑ": 1.9, "electron_masses_by_direction_mₑ": {"along c": 1.5, "along b": 1.6, "normal to the bc plane": 3.0}, "electron_density_of_states_mass_mₑ": 1.7, "effective_density_of_conduction_states_at_300_K_per_cm3": 5.6e+19, "conduction_bottom_at": "Γ", "distance_to_the_next_conduction_band_eV": 0.18, "hole_mass_mₑ": 15, "hole_masses_by_direction_mₑ": {"along a": 12, "along b": 14, "normal to the ab plane": 22}, "hole_density_of_states_mass_mₑ": 16, "effective_density_of_valence_states_at_300_K_per_cm3": 1.6e+21, "valence_top_at": "zone-boundary point k = (0.5, 0.5, 0)", "distance_to_the_next_valence_band_eV": 0.0}, "ground_state": {"method": "r²SCAN", "program": "dft", "energy_above_hull_meV_per_atom": 0, "magnetic_order": "none"}, "notes_on_the_results": {"notes": ["Two bands meet at the valence top, to within 5 meV."]}, "run_times": {"this_property": ["r²SCAN single point with band energies, 6 runs (68 atoms, 3×3×3 k-mesh): from 10 s (bands at 1 k-point) to 96 s (bands at 320 k-points) on 16 vCPUs (AMD EPYC), summing to 6.1 min.", "BoltzTraP2, band interpolation and Boltzmann transport (68 atoms, 17 bands, 352 irreducible k-points): 5 s on 4 vCPUs (AMD EPYC).", "Together these used 98 vCPU-minutes."]}}